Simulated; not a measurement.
{"formula": "PdCr2Te4", "space_group": "Fd-3m", "property": "magnetic moments under pressure", "method": {"name": "r²SCAN+rVV10, from cells of slightly less and more volume with the shape and atoms relaxed, at 0 K", "program": "dft", "known_error": "In our tests of r²SCAN on three strongly magnetic metals, the net moment's fall with pressure was within 12% of the measured one in two of them, but three times too small in YFe₂, and in 29 crystals whose d ln m/d ln V was 1 or more, another meta-GGA found no magnetic order in half, and typically differed by a factor of two in the rest."}, "notes": ["The values leave out spin–orbit coupling.", "The remaining notes are on the crystal's structure and ground state.", "r²SCAN+rVV10 can give a metal moments that are too large, or that the real one lacks, and can choose the wrong order."], "values": {"log_moment_slope_with_log_volume": 0.65, "hydrostatic_bulk_modulus_GPa": 68.1}, "structure": {"origin_choice": 2, "cell": {"a": 11.232}, "sites": [["Pd", "8a", 0.125, 0.125, 0.125], ["Cr", "16d", 0.5, 0.5, 0.5], ["Te", "32e", 0.2587, 0.2587, 0.2587]], "relaxed_in": "r²SCAN+rVV10", "starting_structure": "a calculated one from the Alexandria database"}, "ground_state": {"method": "r²SCAN+rVV10", "program": "dft", "energy_above_hull_meV_per_atom": 57, "magnetic_order": "ferromagnetic"}, "notes_on_the_results": {"notes": ["With 2% less and more volume (steps of 0.02 in ln V), and the shape and atoms relaxed, in the same magnetic order, the pressure changes by +1.43 and −1.30 GPa, which is a bulk modulus of 68.1 GPa.", "The integral of the spin density's size, which is 1.13 μB per atom, changes by −1.28% when squeezed and by +1.30% when stretched, so d ln m/d ln V is 0.65. The net moment changes by −0.033 and +0.030 μB per formula unit.", "The remaining notes are on the crystal's structure and ground state.", "The crystal's relaxation began in space group I4_1/amd with 14 atoms in the primitive cell, and ended within 0.03 Å of the higher symmetry of space group Fd-3m."]}, "run_times": {"this_property": ["r²SCAN+rVV10 relaxation in a fixed cell, 7 runs (14 atoms, 245 k-points, spin-polarised): from 24 s to 4.6 min (both of those: 2 steps) on 16 vCPUs (Intel Xeon), summing to 13 min."]}}